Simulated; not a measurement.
{"formula": "BaPdAg2In", "space_group": "Imm2", "property": "orbital make-up of the electronic states", "method": {"name": "r²SCAN, with Löwdin's projections of the states", "program": "our DFT code", "known_error": "In our tests on 61 crystals, our DFT code and VASP agreed within 0.05 eV on a centre and 1 point on a share nine times in ten, but another choice of orbitals often changes a share by 10 to 60% of itself, and typically moves a centre by 0.1 eV, or by 0.3 for an early metal's d and 0.7 for a metal's p."}, "notes": ["Our DFT code projects the states on free atoms' orbitals, made orthogonal by Löwdin's method, and our own script averages over energy, so counts and shares are approximate.", "A shell's centre is the mean energy of the middle 80% of its filled states, over all its element's atoms, and its marks are the means around their 10% and 90% points. Its count includes its share of the bonds, so a formally empty shell has one too.", "Energies are from the Fermi level, and states are counted down to −12 eV, or −17 for Ba 5p, In 5s and In 5p. A shell may have gaps between its marks, so its centre is a mean and needn't be a level. Weight in a distant band can pull a mark far out, and the centre too.", "Densities of states are of both spins, and are converged to about 5%, except beside narrow peaks and in dips. Those at the Fermi level are averaged over about 0.1 eV, so beside a steep edge they take in its tail.", "The rest of the states lies in shells that aren't named, such as most elements' outer s, or in no orbital, as between the atoms. Most metals' empty p shells aren't projected on, so their neighbours' counts and shares take in part of that weight.", "The empty d shell of Ba is projected on for the shares, and not for the counts.", "The d shell of Ba is wide enough to take in part of the neighbours' states, so its weight at the Fermi level can be too high.", "These states are calculated without spin–orbit coupling, which would split Ba 5p and In 5p."], "structure": {"cell": {"a": 4.416, "b": 4.621, "c": 12.073}, "sites": [["Ba", "2a", 0, 0, 0], ["Pd", "2a", 0, 0, 0.3897], ["Ag", "2a", 0, 0, 0.6163], ["Ag", "2b", 0, 0.5, 0.2602], ["In", "2b", 0, 0.5, 0.7585]], "relaxed_in": "r²SCAN", "starting_structure": "a calculated one from the Alexandria database"}, "values": {"filled_shells": {"Ba 5p": {"electrons_per_atom": 6.0, "centre_eV": -13.69, "lower_mark_eV": -13.8, "upper_mark_eV": -13.4}, "Pd 4d": {"electrons_per_atom": 9.5, "centre_eV": -2.62, "lower_mark_eV": -4.1, "upper_mark_eV": -1.8}, "Ag 4d": {"electrons_per_atom": 9.9, "centre_eV": -4.85, "lower_mark_eV": -5.5, "upper_mark_eV": -3.7}, "In 5s": {"electrons_per_atom": 1.5, "centre_eV": -5.34, "lower_mark_eV": -7.1, "upper_mark_eV": -1.1}, "In 5p": {"electrons_per_atom": 2.3, "centre_eV": -2.53, "lower_mark_eV": -5.4, "upper_mark_eV": -0.2}}, "states_at_the_fermi_level_per_eV_per_atom": 0.48, "mean_states_per_eV_per_atom_in_ranges_from_the_fermi_level": {"−1.5 to 0 eV": 0.39, "−0.3 to 0 eV": 0.49, "0 to 0.3 eV": 0.48, "0 to 1.5 eV": 0.51}, "shares_at_the_fermi_level_percent": {"In 5p": 33, "Ba 5d": 25, "Pd 4d": 9, "Ag 4d": 4, "In 5s": 3, "the rest": 26}, "states_at_the_fermi_level_per_eV_per_atom_of_its_element": {"Ba 5d": 0.59, "Pd 4d": 0.21, "Ag 4d": 0.046, "In 5s": 0.077, "In 5p": 0.81}}, "ground_state": {"method": "r²SCAN", "program": "our DFT code", "energy_above_hull_meV_per_atom": 81, "magnetic_order": "none"}, "notes_on_the_results": {"notes": ["Within 1.5 eV of the Fermi level the density of states, per eV and atom and averaged over about 0.1 eV, is highest (0.67) at +1.10 eV. Within 1.5 eV of the Fermi level it is lowest (0.31) at −0.95 eV."]}, "run_times": {"this_property": ["Our DFT code, r²SCAN single point with density of states, 2 runs (5 atoms, 9×9×9 k-mesh, 16×16×16 k-mesh for the density of states): 32 to 38 s each on 16 vCPUs (AMD EPYC).", "Of these, the runs added for the analysis of the shells (methods run: r²SCAN) used 10 vCPU-minutes.", "Of these, the runs added for the analysis of the Fermi level (methods run: r²SCAN) used 8.5 vCPU-minutes.", "A calculation may also rest on runs that weren't added for it."]}}